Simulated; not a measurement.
{"title": "Selective deposition: binding and first reactions of SiMe₃(NMe₂) [(dimethylamino)trimethylsilane] on bare Ta(110)", "notation": "A star marks what is bound to the surface. Me is methyl and NMe₂ is dimethylamido.", "series": [{"series": "Selective deposition: SiMe₃(NMe₂) [(dimethylamino)trimethylsilane] on each surface", "what_changes": "the surface"}, {"series": "Selective deposition: each inhibitor on bare Ta(110)", "what_changes": "the inhibitor"}], "method": {"slab": "The slab was cut from the bulk crystal, with 4 atomic layers. The lowest 2 are held at the bulk's places. For this record DFT relaxed all but the 32 held atoms of the slab's 64 (Ta₆₄), in a periodic cell of 11.41 by 11.41 Å at 109° (1.23 nm²) that is 27.5 Å high.", "dft": "Plane-wave PAW DFT, with a cutoff of 510 eV (around which the plane waves fade out), a 3×3 mesh of k-points shifted from Γ by 0.5 and 0.5 of a step, Gaussian smearing of 0.2 eV and a dipole correction. Each gas is one molecule in a box, at the same cutoff. Structures were converged on r²SCAN+rVV10's own forces, to 0.03 eV/Å unless a doubt says otherwise, by our optimiser, in which a learned potential only chooses the next point. Each energy is then a single point with a search for lower electronic states, magnetic ones included. The values in optB88-vdW, rev-vdW-DF2 and RPBE are such single points on r²SCAN+rVV10's structures, and not those methods' own minima or saddles. RPBE has no dispersion term, so can put a state that dispersion binds, as it does a large adsorbed molecule, far too high.", "search_for_poses": "Poses of the whole molecule were proposed by the learned potential PET-MAD-S 1.6.0 and another learned potential, from 240 starts and by brief heating. DFT relaxed 6 of the lowest. The bound state is the lowest that stayed whole, of those and of the reactions' own starts, and a lower one may exist.", "search_for_reactions": "The sorts of reaction were chosen by rule, from the molecule's groups and the face's sites. Each was searched with the potential PET-MAD (PET-MAD-S 1.6, learned from r²SCAN without spin), with D3(BJ) added, from many docked starts at a few sites of each kind and from the lowest poses, by climbing from half-made bonds and by driving them. DFT followed the likeliest paths of the likeliest sorts, going by their tops and by how firmly their products are held. A product is its own path's, where one was joined, and a lower one may lie at another site. A saddle has a negative curvature in DFT, and was followed down on both sides unless its outcome says otherwise. No barrier was searched for between the gas, the bound state and a path's own start. A lower path, or another reaction altogether, may exist.", "warnings": "The optimiser's points go through the program's interface for dynamics, which can warn of a trajectory's energy whenever the search jumps to an unrelated structure. A real change of electronic state at a given structure shows against its single point, and is then listed as a doubt.", "states": "All of these are r²SCAN+rVV10's, unless a key names another method. An atom's number is its place in the cell, and a bonded neighbour is any atom within about 1.3 times the sum of the covalent radii, which at a saddle can be a mere contact. Energies count from the surface before the step, with any arriving gas far away. An imaginary wavenumber is from DFT's curvature along a direction that the optimiser's model gave, so its size is a lower limit. Where a molecule has no bound empty level, its LUMO is a state of its box. A d band's centre is taken from 10 eV below the Fermi level to 5 eV above. The dipole is the whole cell's, and is positive where its positive end is on top. Lists of vibrations hold the other atoms still, and so can give a smaller imaginary one. Positions are those of the molecule and the atoms that hold it, with the vacuum along +z."}, "known_errors": ["This method's transition states missed our check against measurements: r²SCAN+rVV10 put 18 of 19, mostly of small molecules on silicon and metals, lower against the gas than experiments do, and was off by 0.38 eV on average (76% of their mean size, or 3.7 decades in a rate at 250 °C), and rev-vdW-DF2 by 0.30 eV (59%). A second check judged r²SCAN+rVV10's mean errors by pass marks that we fixed beforehand. Its measurements are mostly of small molecules, and its desorptions mostly of weakly bound ones, near 200 K. The 55 free-energy barriers to desorption from metals were 22% off, mostly too high, which passes, but is no better than guessing one value for all (rev-vdW-DF2 was 30% off, mostly too low, and misses). Without Au and Ag r²SCAN+rVV10's error is 32%, which would miss. The 31 on bare oxides and graphite were 18% off, which passes (rev-vdW-DF2 was 29% off, and misses). The 20 prefactors of desorption were 1.5 decades off, mostly too high, which only just passes, but is no better than guessing one value for all. The 16 free-energy barriers to a first reaction on metals were 26% off, mostly too low, which misses (rev-vdW-DF2 was 26% off, mostly too low, and misses). The 14 free-energy barriers to a layer's decomposition on metals were 51% off, mostly too high, which misses, and is no better than guessing one value for all (rev-vdW-DF2 was 50% off, and misses). The worst was four times too high, in a perfect layer that left its fragments no free site, and 3 more layers gave no value. The 10 chances that a precursor reacts at a collision were 4.2 decades off, too high in 8, which misses, and is no better than guessing one value for all (rev-vdW-DF2 was 4.0 decades off, too high in 8, and misses). About half of those references are our estimates from the dose that saturates a face, whereas the calculation is for its best site. The 12 chances that H₂ or CH₄ reacts at a collision with a metal were 1.6 decades off, too high in 12, which passes (rev-vdW-DF2 was 1.0 decades off, too high in 10, and passes). The 43 full layers' densities were 27% off, which misses. On metals the outcome was right for 42 of 43 molecules that react on heating, and 18 of 27 that leave whole, which misses. Another 5 of its slowest cases hadn't ended. No rate was checked for a precursor of Mo, Ru or Hf, on a native oxide, or for any precursor on a layer.", "In r²SCAN+rVV10, 39 bound states moved by 0.02 eV on average (1% of the binding), and by 0.2 eV at most. The tops of 34 fastest reactions moved by 0.11 eV (11% of the barrier): four were lower by 0.1 to 0.5 eV, and three were higher, the worst by 0.8 and 1.2 eV. Once a slower reaction's top fell by 0.5 eV, which made it the fastest. Both searches share their potentials and their rules for sites, so they can miss the same path.", "Outside the rates, energies are electronic ones, extrapolated to no smearing, with no zero-point, thermal or entropy terms and no spin–orbit coupling. They hold for this slab and coverage, and the slab's size wasn't varied for this case.", "The face is one ideal slab, without steps, defects or impurities other than any that its description names, and it carries one such molecule in each cell.", "These are calculated steps on ideal slabs, and no forecast of whether or where a film grows, even where the methods agree. A rule that we built on such steps called 22 of 50 published cases of selective deposition rightly (44%), where always saying “no selectivity” gets 25."], "binding": {"value": {"quantity": "adsorption energy, which is negative where it binds. With its sign turned it's the barrier to desorption, if none lies in the way of adsorption", "eV": {"r²SCAN+rVV10": -1.22, "optB88-vdW": -1.03, "rev-vdW-DF2": -0.94, "RPBE": 0.39}, "agreement": "The slab's 3 methods with dispersion agree on the sign, and span 0.28 eV, or 23% of r²SCAN+rVV10's value. RPBE, without dispersion, has the opposite sign to r²SCAN+rVV10."}, "relaxed_poses_above_the_lowest_in_r²SCAN+rVV10_eV": "0.00, 0.00, 0.01, 0.04, 0.04, 0.52. These are the relaxations' own energies, before any search for a lower magnetic state.", "held_by": "1 bond between its N and the face's Ta", "shortest_distances_Å": {"its N to the face's Ta": 2.39}, "its_most_stretched_bond": "Si–N, by 6%", "states": {"the surface alone": {"bonded_neighbours_Å": {"Ta49": "10 Ta at 2.78 to 3.29", "Ta61": "10 Ta at 2.78 to 3.30"}, "bader_charges_e": {"Ta49": -0.13, "Ta61": -0.13}, "work_function_eV": 4.98, "d_band_centres_from_the_fermi_level_eV": {"Ta49": 0.65, "Ta61": 0.65}, "dipole_e_Å": 0.04}, "the free molecule": {"bonded_neighbours_Å": {"Si65": "N79 1.73, C66 1.87, C70 1.87, C74 1.88", "H73": "C70 1.09", "N79": "C78 1.45, C80 1.45, Si65 1.73"}, "bader_charges_e": {"Si65": 3.02, "H73": 0.0, "N79": -1.51}, "homo_lumo_gap_eV": {"r²SCAN+rVV10": 4.76}}, "the bound molecule": {"bonded_neighbours_Å": {"Ta49": "N79 2.39, 10 Ta at 2.86 to 3.47", "Ta61": "10 Ta at 2.78 to 3.30", "Si65": "N79 1.84, C66 1.86, C70 1.86, C74 1.87", "H73": "C70 1.10", "N79": "C80 1.49, C78 1.49, Si65 1.84, Ta49 2.39"}, "bader_charges_e": {"Ta49": 0.21, "Ta61": -0.05, "Si65": 2.97, "H73": -0.02, "N79": -1.47, "sum over the atoms from the gas": -0.13}, "work_function_eV": 3.56, "dipole_e_Å": 1.0}}, "vibrations": {"method": "r²SCAN+rVV10, harmonic, with imaginary wavenumbers written as negative", "moving_atoms": "C5H15NSi", "zero_point_energy_less_the_reactants_eV": 0.0, "wavenumbers_per_cm": [3114, 3111, 3103, 3095, 3093, 3077, 3052, 3031, 3020, 3009, 3001, 2958, 2932, 2909, 2890, 1495, 1483, 1465, 1454, 1454, 1447, 1439, 1431, 1425, 1412, 1411, 1398, 1279, 1273, 1251, 1222, 1153, 1101, 1083, 1007, 884, 850, 841, 818, 757, 754, 699, 682, 667, 650, 577, 459, 350, 342, 321, 307, 264, 243, 237, 216, 209, 190, 181, 157, 131, 99, 76, 63, 50, 37, 32]}, "positions_Å": "Ta49 3.81 5.37 13.23; Ta61 0.96 5.38 12.91; Si65 2.77 6.02 16.64; C66 3.01 7.86 16.56; H67 3.21 8.26 15.56; H68 2.10 8.36 16.92; H69 3.84 8.19 17.20; C70 1.07 5.47 16.15; H71 0.39 5.60 17.00; H72 1.01 4.42 15.85; H73 0.64 6.09 15.34; C74 3.02 5.48 18.42; H75 2.72 4.45 18.59; H76 2.38 6.11 19.03; H77 4.04 5.61 18.79; C78 5.37 5.75 16.01; N79 4.05 5.20 15.61; C80 4.07 3.76 15.98; H81 5.44 6.81 15.74; H82 6.17 5.20 15.50; H83 5.54 5.63 17.09; H84 3.11 3.28 15.78; H85 4.33 3.63 17.04; H86 4.85 3.24 15.41"}, "reactions": [{"sort": "scission of one of its C–H bonds", "equation": "SiMe₃(NMe₂) → C₅H₁₄NSi* + H*, by C–H scission", "reacting_bonds": {"where_the_path's_search_began": "at a C bonded to three H and one Si, over one Ta atom", "bonds_to_break": ["C66–H67"], "pairs_that_the_search_drew_together": ["H67–Ta50", "C66–Ta50"]}, "outcome": "One saddle was found on the path. The product has a lower form, which a learned potential found and DFT relaxed, and the way to it wasn't calculated. The reaction energy is that form's.", "values": [{"quantity": "barrier, from the bound molecule to the highest saddle", "eV": {"r²SCAN+rVV10": 0.33, "optB88-vdW": 0.53, "rev-vdW-DF2": 0.43, "RPBE": 0.63}, "agreement": "The slab's 3 methods with dispersion span 0.20 eV, or 61% of r²SCAN+rVV10's value."}, {"quantity": "energy of the highest saddle, from the reactants apart", "eV": {"r²SCAN+rVV10": -0.89, "optB88-vdW": -0.51, "rev-vdW-DF2": -0.52, "RPBE": 1.01}, "agreement": "The slab's 3 methods with dispersion agree on the sign, and span 0.38 eV, or 43% of r²SCAN+rVV10's value. RPBE, without dispersion, has the opposite sign to r²SCAN+rVV10."}, {"quantity": "reaction energy with all the products on the surface, from the reactants apart", "eV": {"r²SCAN+rVV10": -2.93, "optB88-vdW": -2.31, "rev-vdW-DF2": -2.35, "RPBE": -0.71}, "agreement": "The slab's 3 methods with dispersion agree on the sign, and span 0.62 eV, or 21% of r²SCAN+rVV10's value. RPBE, without dispersion, has the same sign as r²SCAN+rVV10."}], "states": [{"state": "the path's start", "is": "a minimum", "energy_eV": -1.17, "lengths_Å": {"C66–H67": 1.1, "H67–Ta50": 2.68, "C66–Ta50": 3.49}, "bonded_neighbours_Å": {"Ta50": "10 Ta at 2.73 to 3.32", "C66": "H69 1.09, H68 1.10, H67 1.10, Si65 1.86", "H67": "C66 1.10"}, "bader_charges_e": {"Ta50": -0.08, "C66": -0.79, "H67": -0.01, "sum over the atoms from the gas": -0.13}, "work_function_eV": 3.62, "dipole_e_Å": 0.96, "other_bonds_since_the_reactants": "Ta61–N79 formed"}, {"state": "the saddle", "is": "a saddle", "energy_eV": -0.89, "lengths_Å": {"C66–H67": 1.33, "H67–Ta50": 2.09, "C66–Ta50": 2.66}, "imaginary_wavenumber_per_cm": 722, "bonded_neighbours_Å": {"Ta50": "H67 2.09, C66 2.66, 10 Ta at 2.79 to 3.43", "C66": "H68 1.10, H69 1.11, H67 1.33, Si65 1.87, Ta50 2.66, Ta62 2.72", "H67": "C66 1.33, Ta62 2.02, Ta50 2.09"}, "bader_charges_e": {"Ta50": 0.05, "C66": -1.02, "H67": -0.2, "sum over the atoms from the gas": -0.52}, "work_function_eV": 3.58, "dipole_e_Å": 0.98, "other_bonds_since_the_reactants": "Ta61–N79, Ta62–C66 and Ta62–H67 formed"}, {"state": "the path's end", "is": "a minimum", "energy_eV": -2.42, "lengths_Å": {"C66–H67": 2.31, "H67–Ta50": 2.05, "C66–Ta50": 2.45}, "bonded_neighbours_Å": {"Ta50": "H67 2.05, H69 2.14, C66 2.45, 10 Ta at 2.79 to 3.33", "C66": "H68 1.13, H69 1.13, Si65 1.86, Ta61 2.44, Ta50 2.45, Ta62 2.47", "H67": "Ta51 1.88, Ta62 2.04, Ta50 2.05"}, "bader_charges_e": {"Ta50": 0.29, "C66": -1.33, "H67": -0.6, "sum over the atoms from the gas": -1.34}, "work_function_eV": 3.54, "dipole_e_Å": 1.01, "other_bonds_since_the_reactants": "Ta50–H69, Ta51–H67, Ta61–C66, Ta61–N79, Ta62–C66, Ta62–H67 and Ta62–H68 formed"}, {"state": "the settled product", "bonded_neighbours_Å": {"Ta50": "H69 2.11, C66 2.39, 10 Ta at 2.77 to 3.28", "C66": "H68 1.13, H69 1.14, Si65 1.87, Ta50 2.39, Ta62 2.39, Ta61 2.52", "H67": "Ta63 1.97, Ta51 2.05, Ta62 2.06"}, "bader_charges_e": {"Ta50": 0.16, "C66": -1.36, "H67": -0.62}, "work_function_eV": 3.55, "dipole_e_Å": 1.0}], "vibrations_at_its_top": {"method": "r²SCAN+rVV10, harmonic, with imaginary wavenumbers written as negative", "moving_atoms": "C5H15NSiTa", "zero_point_energy_less_the_reactants_eV": -0.1, "wavenumbers_per_cm": [3111, 3106, 3087, 3082, 3074, 3062, 3052, 3041, 3014, 3007, 2993, 2963, 2962, 2836, 1486, 1483, 1468, 1465, 1459, 1452, 1451, 1443, 1431, 1424, 1416, 1318, 1276, 1269, 1227, 1199, 1169, 1109, 1101, 1009, 972, 889, 867, 834, 816, 771, 734, 725, 675, 668, 620, 579, 459, 416, 361, 340, 319, 299, 258, 254, 228, 221, 214, 196, 158, 155, 142, 122, 104, 97, 92, 66, 49, 37, -725]}, "positions_Å": {"the saddle": "Ta50 2.89 8.07 12.94; Ta61 0.91 5.28 13.20; Ta62 0.01 8.09 12.97; Si65 0.58 6.91 16.22; C66 1.54 8.16 15.22; H67 1.42 8.93 14.15; H68 1.53 9.08 15.83; H69 2.59 7.81 15.26; C70 -1.26 7.13 16.42; H71 -1.49 8.20 16.41; H72 -1.57 6.73 17.39; H73 -1.87 6.68 15.64; C74 1.28 7.06 17.95; H75 0.94 6.26 18.61; H76 0.90 8.00 18.38; H77 2.36 7.11 17.98; C78 2.37 4.90 16.02; N79 1.00 5.26 15.56; C80 0.07 4.26 16.17; H81 3.11 5.61 15.64; H82 2.63 3.91 15.63; H83 2.43 4.88 17.11; H84 -0.95 4.44 15.84; H85 0.12 4.32 17.27; H86 0.37 3.26 15.85", "the settled product": "Ta50 2.90 8.04 12.92; Ta51 1.89 10.77 12.90; Ta61 0.97 5.42 13.25; Ta62 -0.01 8.07 12.96; Ta63 -0.99 10.77 12.87; Si65 1.73 6.20 16.12; C66 1.47 7.41 14.72; H67 0.38 9.84 13.94; H68 0.59 8.02 15.07; H69 2.32 8.13 14.95; C70 1.00 6.87 17.71; H71 1.61 7.71 18.04; H72 1.00 6.13 18.51; H73 -0.02 7.23 17.58; C74 3.50 5.75 16.44; H75 4.09 6.66 16.55; H76 3.98 5.15 15.66; H77 3.58 5.19 17.38; C78 1.34 3.47 15.97; N79 0.79 4.78 15.55; C80 -0.62 4.83 16.01; H81 2.39 3.38 15.66; H82 0.76 2.66 15.49; H83 1.27 3.34 17.06; H84 -1.07 5.79 15.75; H85 -0.68 4.69 17.10; H86 -1.19 4.04 15.52"}}, {"sort": "scission of its Si–NMe₂ bond", "equation": "SiMe₃(NMe₂) → SiMe₃* + NMe₂*", "outcome": "DFT joined no sound path from the reactants to the product. A proposed top converged to a saddle, which wasn't followed down.", "doubts": ["Some of these results are doubtful; see the notes after them."], "values": [{"quantity": "barrier, from the bound molecule to the highest saddle", "eV": {"r²SCAN+rVV10": 0.5, "optB88-vdW": 0.67, "rev-vdW-DF2": 0.56, "RPBE": 0.85}, "agreement": "The slab's 3 methods with dispersion span 0.17 eV, or 34% of r²SCAN+rVV10's value."}, {"quantity": "energy of the highest saddle, from the reactants apart", "eV": {"r²SCAN+rVV10": -0.71, "optB88-vdW": -0.37, "rev-vdW-DF2": -0.38, "RPBE": 1.23}, "agreement": "The slab's 3 methods with dispersion agree on the sign, and span 0.34 eV, or 48% of r²SCAN+rVV10's value. RPBE, without dispersion, has the opposite sign to r²SCAN+rVV10."}, {"quantity": "reaction energy with all the products on the surface, from the reactants apart", "eV": {"r²SCAN+rVV10": -2.4, "optB88-vdW": -1.85, "rev-vdW-DF2": -1.9, "RPBE": -0.34}, "agreement": "The slab's 3 methods with dispersion agree on the sign, and span 0.55 eV, or 23% of r²SCAN+rVV10's value. RPBE, without dispersion, has the same sign as r²SCAN+rVV10."}], "states": [{"state": "the saddle", "lengths_Å": {"Si65–N79": 1.89, "N79–Ta53": 3.72}, "imaginary_wavenumber_per_cm": 88, "bonded_neighbours_Å": {"Ta53": "10 Ta at 2.73 to 3.36", "Si65": "C66 1.88, C74 1.90, C70 1.97, N79 1.89, Ta61 3.06", "N79": "C80 1.48, C78 1.48, Si65 1.89, Ta49 2.25"}, "bader_charges_e": {"Ta53": -0.15, "Si65": 2.66, "N79": -1.47}, "work_function_eV": 3.75, "dipole_e_Å": 0.87}, {"state": "the surface after the step", "is": "a minimum", "energy_eV": -2.4, "lengths_Å": {"Si65–N79": 5.66, "N79–Ta49": 2.23}, "bonded_neighbours_Å": {"Ta49": "N79 2.23, 10 Ta at 2.84 to 3.42", "Si65": "C66 1.90, C70 1.93, C74 1.93, Ta57 2.74, Ta53 2.79, Ta58 2.79", "N79": "C80 1.47, C78 1.48, Ta49 2.23, Ta61 2.24"}, "bader_charges_e": {"Ta49": 0.29, "Si65": 1.63, "N79": -1.27, "sum over the atoms from the gas": -1.34}, "work_function_eV": 3.72, "dipole_e_Å": 0.88, "other_bonds_since_the_reactants": "Ta53–Si65, Ta53–C74, Ta53–H77, Ta57–Si65, Ta58–Si65, Ta58–C70, Ta58–H73 and Ta61–N79 formed"}], "notes_on_the_results": {"doubts": ["Its saddle is DFT's version of a proposed path's top, and wasn't joined to the reactants and the product, so a higher one may lie on the way.", "In the surface after the step the molecule comes within 2.5 Å of its periodic image, so the values are those of a crowded layer."]}}], "rates": {"about": "Rates are by transition-state theory, from each named method's energies on r²SCAN+rVV10's structures, with a value for each temperature. The spread is the range of the methods' logarithms. rev-vdW-DF2 and optB88-vdW are close kin, so their agreement shows little. Gases are ideal, with their translation, rigid rotation, symmetry number and spin. Calculated vibrations are r²SCAN+rVV10's harmonic ones, of the whole molecule and of the surface's light atoms that it engages. A small imaginary one counts as real, and any under 50 cm⁻¹ is raised to that. Estimated vibrations come from a rule of ours, which turns a gas's rigid motions into soft vibrations and is fitted to calculated ones, so their prefactors are only typical ones. On 919 calculated states, most of them outside that fit, it misses the free energy's thermal part by 12% on average (about 13-fold in a rate at 280 °C), and by far more with bulky ligands, so it's shifted to match a like calculated state where there is one. Every site is taken to cover 0.2 nm², to match the calculated one, to ignore its neighbours and to trap each molecule that strikes it while it's empty. Desorption follows from that by detailed balance. “At once” marks a constant over kT/h, about 10¹³ s⁻¹, where this theory fails and no spread is given. A reaction's rate is how fast an unreacted site is converted for good, if that were its only reaction. A product can fall back until its by-product leaves, or until a further step uses it up, which is assumed to take a second. Only the time that a site spends unreacted is counted, so a rate can exceed that step's. An H atom that splits off an arriving molecule on a metal is assumed not to return. The rate includes the wait for a molecule, so it can't exceed the collisions, and methods that all reach that limit may still differ on the barrier. Tunnelling, other conformers and a weakly bound molecule's free gliding are left out, so the spread isn't the whole error. These are single steps on an ideal face, and not rates of growth.", "celsius": [150, 250, 350, 450], "gas_pressure_Pa": 10, "log10_collisions_with_a_site_per_second": [4.4, 4.3, 4.3, 4.3], "the_whole_molecule": {"vibrations": "calculated", "entropy_of_adsorption_J_per_mol_K_at_250_C_and_1_bar": -196, "desorption": {"log10_prefactor_per_second_at_250_C": 18.4, "arrhenius_activation_energy_eV_at_250_C": {"r²SCAN+rVV10": 1.15, "rev-vdW-DF2": 0.88, "optB88-vdW": 0.97}, "log10_rate_constant_per_second": {"r²SCAN+rVV10": [4.7, 7.3, 9.1, 10.3], "rev-vdW-DF2": [7.9, 9.9, 11.3, 12.2], "optB88-vdW": [6.8, 9.1, 10.5, 11.6], "spread": [3.2, 2.6, 2.2, 1.9]}}, "log10_share_of_sites_taken_if_it_did_not_react": {"r²SCAN+rVV10": [-0.5, -3.0, -4.8, -6.1], "rev-vdW-DF2": [-3.5, -5.6, -7.0, -7.9], "optB88-vdW": [-2.5, -4.7, -6.2, -7.3], "spread": [3.0, 2.6, 2.2, 1.8]}}, "reactions": [{"equation": "SiMe₃(NMe₂) → C₅H₁₄NSi* + H*, by C–H scission", "vibrations": "calculated", "over_its_transition_state_from_the_bound_molecule": {"log10_prefactor_per_second_at_250_C": 11.5, "arrhenius_activation_energy_eV_at_250_C": {"r²SCAN+rVV10": 0.21, "rev-vdW-DF2": 0.31, "optB88-vdW": 0.41}, "log10_rate_constant_per_second": {"r²SCAN+rVV10": [9.0, 9.5, 9.8, 10.0], "rev-vdW-DF2": [7.8, 8.5, 9.0, 9.3], "optB88-vdW": [6.6, 7.5, 8.2, 8.6], "spread": [2.4, 2.0, 1.6, 1.4]}}, "log10_reverse_rate_constant_per_second": {"r²SCAN+rVV10": [-11.6, -6.9, -3.6, -1.3], "rev-vdW-DF2": [-9.1, -4.8, -1.9, 0.2], "optB88-vdW": [-8.7, -4.5, -1.7, 0.4], "spread": [2.9, 2.4, 1.9, 1.7]}, "log10_chance_that_a_colliding_molecule_reacts_before_it_leaves": {"r²SCAN+rVV10": [0.0, 0.0, -0.1, -0.5], "rev-vdW-DF2": [-0.4, -1.4, -2.3, -2.9], "optB88-vdW": [-0.4, -1.5, -2.4, -2.9], "spread": [0.4, 1.5, 2.3, 2.4]}, "log10_rate_per_site_per_second_if_it_were_the_only_reaction": {"r²SCAN+rVV10": [4.4, 4.3, 4.2, 3.8], "rev-vdW-DF2": [4.0, 2.9, 2.0, 1.4], "optB88-vdW": [3.9, 2.8, 1.9, 1.3], "spread": [0.5, 1.5, 2.3, 2.5]}}, {"equation": "SiMe₃(NMe₂) → SiMe₃* + NMe₂*", "note": "By r²SCAN+rVV10 at 450 °C its product mostly falls back, so its rate rests on the assumed further step, and would be higher if that is quicker, as when its parts move apart on the metal or one of them desorbs.", "vibrations": "calculated and estimated", "over_its_transition_state_from_the_bound_molecule": {"log10_prefactor_per_second_at_250_C": 10.9, "log10_rate_constant_per_second": {"r²SCAN+rVV10": [5.5, 6.5, 7.2, 7.8], "rev-vdW-DF2": [4.8, 6.0, 6.8, 7.3], "optB88-vdW": [3.5, 4.9, 5.9, 6.6], "spread": [2.0, 1.6, 1.3, 1.2]}}, "log10_rate_per_site_per_second_if_it_were_the_only_reaction": {"r²SCAN+rVV10": [4.3, 3.5, 2.4, 1.1], "rev-vdW-DF2": [1.3, 0.4, -0.4, -2.3], "optB88-vdW": [1.1, 0.2, -0.7, -2.6], "spread": [3.2, 3.3, 3.1, 3.7]}}]}, "run_times": ["placing of the adsorbate's starts, by geometry alone: 4 s on 4 vCPUs (AMD EPYC).", "relaxations with a learned potential, and not DFT, 2 runs (86 atoms): 1 to 36 s each on one shared H100.", "anneals by molecular dynamics, and relaxations with a learned potential, and not DFT, 3 runs (86 atoms): 55 to 68 s each on one shared H100.", "search for poses with the learned potential PET-MAD-S 1.6.0 and D3 (86 atoms): 1,085 s on 16 vCPUs (AMD EPYC).", "r²SCAN+rVV10 relaxation, with the learned potential PET-MAD choosing the steps, 10 runs (64 to 86 atoms): 273 to 2,838 s each on 16 vCPUs (AMD EPYC, Intel Xeon).", "r²SCAN+rVV10 single point, with a search for lower electronic states, 10 runs (64 to 86 atoms): 1,465 to 3,345 s each on 16 vCPUs (AMD EPYC, Intel Xeon).", "r²SCAN+rVV10 relaxation of a molecule in the DFT code, with the learned potential PET-MAD choosing the steps (22 atoms): 38 s on 8 vCPUs (AMD EPYC).", "r²SCAN+rVV10 single point of a molecule in the DFT code, with a search for lower electronic states (22 atoms): 36 s on 8 vCPUs (AMD EPYC).", "search for the step's paths with the learned potential PET-MAD and D3(BJ), 2 runs (86 atoms): 1,629 to 3,839 s each on 16 vCPUs (AMD EPYC, Intel Xeon).", "r²SCAN+rVV10 search for saddles and their ends in the DFT code, with the learned potential PET-MAD choosing the steps, 2 runs (86 atoms): 13,525 to 33,476 s each on 32 vCPUs (AMD EPYC, Intel Xeon).", "rev-vdW-DF2 single point, with a search for lower electronic states, 4 runs (64 to 86 atoms): 832 to 2,428 s each on 16 vCPUs (AMD EPYC, Intel Xeon).", "optB88-vdW single point, with a search for lower electronic states, 5 runs (64 to 86 atoms): 858 to 2,726 s each on 16 vCPUs (AMD EPYC, Intel Xeon).", "RPBE single point, with a search for lower electronic states, 5 runs (64 to 86 atoms): 557 to 3,944 s each on 16 vCPUs (AMD EPYC, Intel Xeon).", "rev-vdW-DF2 single point of a molecule in the DFT code, with a search for lower electronic states (22 atoms): 27 s on 8 vCPUs (AMD EPYC).", "optB88-vdW single point of a molecule in the DFT code, with a search for lower electronic states (22 atoms): 24 s on 8 vCPUs (AMD EPYC).", "RPBE single point of a molecule in the DFT code, with a search for lower electronic states (22 atoms): 15 s on 8 vCPUs (AMD EPYC).", "rev-vdW-DF2 single points on 3 structures in the DFT code, with a search for lower electronic states (86 atoms): 2,494 s on 16 vCPUs (AMD EPYC).", "optB88-vdW single points on 3 structures in the DFT code, with a search for lower electronic states (86 atoms): 8,775 s on 16 vCPUs (Intel Xeon).", "RPBE single points on 3 structures in the DFT code, with a search for lower electronic states (86 atoms): 2,567 s on 16 vCPUs (AMD EPYC).", "search for the lowest product with the learned potential PET-MAD and D3(BJ) (86 atoms): 302 s on 16 vCPUs (AMD EPYC).", "r²SCAN+rVV10 search near a path's top in the DFT code, with the learned potential PET-MAD choosing the steps, 2 runs (86 atoms): 877 to 1,435 s each on 16 vCPUs (AMD EPYC).", "a run of the DFT code that needed more memory (86 atoms): 1,555 s on 16 vCPUs (Intel Xeon).", "rev-vdW-DF2 single point, with a search for lower electronic states (86 atoms): 371 s on 32 vCPUs (AMD EPYC).", "r²SCAN+rVV10 force constants by finite differences in the DFT code, 9 runs (64 to 86 atoms): 926 to 15,316 s each on 16 vCPUs (AMD EPYC, Intel Xeon).", "r²SCAN+rVV10 force constants by finite differences in the DFT code (22 atoms): 1,002 s on 8 vCPUs (AMD EPYC)."]}